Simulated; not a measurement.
{"material": "Zr₅Pb₃ on Ge(001)", "family": "metallic compounds on silicon and germanium", "design": {"semiconductor": "Ge", "face": "(001)", "contact": "Zr5Pb3"}, "name": "Zr₅Pb₃ on Ge(001)", "semiconductor": "Ge", "semiconductor_face": "(001)", "contact": "Zr5Pb3", "contact_structure": "relaxed from COD 1522609", "contact_space_group": "P6_3/mcm", "spin": "none, so any magnetic order is left out", "terminating_element": null, "segregated_element": null, "method": "Periodic cells of alternating semiconductor and contact, each with two interfaces and its own orientation of the contact, which takes the strain. The learned potential PET-MAD chose each cell's endings and arrangement. Our DFT code then relaxed all but the semiconductor's middle in r²SCAN (PAW, 480 eV). A barrier joins r²SCAN's Fermi level to the bulk's HSE06 band edges through the electrostatic potential in that middle, with spin–orbit coupling in the valence edge. It and the interface energy are means of the cell's two interfaces. The interface energy is against the bulk semiconductor and the strained contact, whose strain energy is the learned potential's, at the chemical potentials given, which are in the middle of any range that is left free, and against the pure element for any added atoms. That with no reservoir has each cell at the potentials that favour it least, of those that the two crystals allow. A relaxation has settled once its forces are under 0.12 eV/Å and the next step promises under 0.03 eV, or once they are under 0.35 eV/Å and two steps have gained under 0.03 eV.", "check_against_measurements": {"summary": "This method failed its comparison with measurements on such contacts. Against published barriers of 12 compound contacts on Si and Ge, half of them sputtered nitrides and most with one reading, it was 0.30 eV off (root mean square). The difference between two contacts was 0.36 eV off, which is worse than the 0.26 eV of predicting none, and had the right sign in only 7 of 18 pairs that differ by 0.2 eV or more. Three of the nitrides, including the worst miss, had an amorphous layer at the interface, which the calculation lacks, but it fails without them too. SiGe and interface energies are unchecked. So these values are this method's, and aren't known to be a real contact's.", "properties": {}}, "known_limit": "In the comparison with measurements, six of the seven contacts on Ge whose electron barriers were calculated under 0.35 eV measure 0.49 to 0.60 eV. So a low calculated electron barrier on Ge, or a high one for holes, is probably not a real contact's.", "notes": ["every interface is clean and at 0 K; the search lets the outer 3 to 4 Å of each crystal mix, which for a reactive metal can take up most or all of the contact, as that may be only 11 Å thick", "the search is short and can miss the lowest arrangement, and the barriers have no image lowering or band bending", "the k-mesh is shifted to leave out the zone's centre, so states at a band's very edge aren't sampled; a negative barrier means that the Fermi level lies in the band, and its size is rough", "VASP supplied the band edges' small steps from the k-mesh to the true extrema, and the spin–orbit shift"], "caution": "Some of these results are doubtful; see the notes after them.", "electron_barrier_eV": 0.43, "hole_barrier_eV": 0.22, "hse06_band_gap_eV": 0.65, "interface_energy_J_per_m2": -0.34, "interface_energy_with_no_reservoir_J_per_m2": 0.06, "values_are": "means over the cells", "cells_without_a_result": 0, "barrier_standard_error_eV": 0.13, "barrier_standard_error_is": "from the difference between a cell's two interfaces", "chemical_potentials_against_the_elements_eV": {"Ge": 0.0, "Zr": -0.31, "Pb": -0.51}, "cells": [{"contact_face": "(10-10)", "contact_strains_percent": [-1.3, -3.2], "area_angstrom2": 96.6, "formula": "Ge108Pb16Zr43", "electron_barrier_eV": 0.47, "hole_barrier_eV": 0.18, "interface_energy_J_per_m2": -0.3, "rough_electron_barriers_at_the_semiconductors_upper_and_lower_faces_from_the_field_in_its_middle_eV": [0.7, 0.23], "k_mesh": [6, 2, 1], "largest_force_eV_per_angstrom": 0.106, "relaxation_settled": true, "thickest_mixed_layer_angstrom": 2.5, "contact_atoms": 59, "contact_atoms_over_3.6_angstrom_from_the_semiconductors": 30, "structure_from_the_learned_potential": {"lattice_angstrom": [[4.013, 4.013, 0.0], [-12.04, 12.04, 0.0], [-6.511, 4.991, 38.889]], "species": ["Zr", "Zr", "Zr", "Pb", "Pb", "Pb", "Pb", "Zr", "Zr", "Zr", "Zr", "Zr", "Zr", "Ge", "Zr", "Ge", "Ge", "Ge", "Zr", "Ge", "Zr", "Ge", "Ge", "Ge", "Zr", "Ge", "Ge", "Ge", "Ge", "Ge", "Ge", "Ge", "Ge", "Ge", "Ge", "Ge", "Ge", "Ge", "Ge", "Ge", "Ge", "Ge", "Ge", "Ge", "Ge", "Ge", "Ge", "Ge", "Ge", "Ge", "Ge", "Ge", "Ge", "Ge", "Ge", "Ge", "Ge", "Ge", "Ge", "Ge", "Ge", "Ge", "Ge", "Ge", "Ge", "Ge", "Ge", "Ge", "Ge", "Ge", "Ge", "Ge", "Ge", "Ge", "Ge", "Ge", "Ge", "Ge", "Ge", "Ge", "Ge", "Ge", "Ge", "Ge", "Ge", "Ge", "Ge", "Ge", "Ge", "Ge", "Ge", "Ge", "Ge", "Ge", "Ge", "Ge", "Ge", "Ge", "Ge", "Ge", "Ge", "Ge", "Ge", "Ge", "Ge", "Ge", "Ge", "Ge", "Ge", "Ge", "Ge", "Ge", "Ge", "Ge", "Ge", "Zr", "Ge", "Ge", "Zr", "Ge", "Ge", "Ge", "Ge", "Zr", "Zr", "Ge", "Zr", "Ge", "Zr", "Ge", "Ge", "Zr", "Zr", "Zr", "Zr", "Pb", "Pb", "Pb", "Pb", "Zr", "Zr", "Zr", "Zr", "Zr", "Zr", "Zr", "Zr", "Zr", "Zr", "Zr", "Zr", "Pb", "Pb", "Pb", "Pb", "Pb", "Pb", "Pb", "Pb", "Zr", "Zr", "Zr", "Zr", "Zr", "Zr", "Zr", "Zr"], "cartesian_positions_angstrom": [[-2.912, 5.223, -16.512], [1.632, 4.719, -16.324], [-9.165, 11.357, -16.258], [-5.236, 7.649, -16.305], [-1.964, 8.319, -16.277], [-8.135, 14.332, -16.139], [0.622, 1.721, -16.178], [-4.153, 10.637, -16.172], [-0.289, 6.668, -14.504], [-6.839, 9.689, -14.494], [-6.562, 13.014, -14.008], [-1.013, 3.11, -14.041], [-5.621, 6.05, -13.852], [-2.74, 5.427, -13.872], [-11.811, 12.055, -13.744], [-4.262, 8.761, -13.773], [1.48, 4.695, -13.607], [-8.944, 11.416, -13.535], [-9.822, 14.076, -13.485], [-4.305, 11.516, -13.463], [-2.362, 7.564, -12.056], [-0.832, 4.946, -12.022], [0.751, 7.055, -11.98], [-8.085, 9.827, -11.806], [-5.97, 8.071, -11.556], [0.096, 1.552, -11.49], [-7.871, 14.562, -11.477], [-4.413, 5.597, -11.353], [-3.896, 9.987, -11.34], [-9.922, 14.07, -10.145], [-9.923, 10.071, -10.127], [-1.931, 1.967, -10.114], [-2.247, 5.782, -9.999], [-6.073, 10.186, -9.931], [-2.07, 10.069, -9.592], [-9.921, 12.076, -8.664], [1.967, 3.99, -8.651], [-6.009, 12.179, -8.55], [-2.066, 7.885, -8.512], [-1.968, 3.862, -8.52], [-6.011, 8.197, -8.38], [-12.01, 12.058, -7.25], [0.002, 7.949, -7.131], [-8.017, 12.098, -7.118], [0.037, 3.99, -7.116], [-4.046, 12.095, -7.064], [-4.0, 8.009, -7.015], [-8.03, 10.09, -5.67], [-8.021, 14.111, -5.712], [-4.02, 5.96, -5.677], [-4.008, 10.058, -5.662], [0.007, 1.973, -5.713], [0.001, 5.982, -5.673], [-2.007, 10.033, -4.257], [-6.02, 10.033, -4.257], [2.007, 6.02, -4.257], [-2.007, 6.02, -4.257], [-6.02, 14.047, -4.257], [2.007, 2.007, -4.257], [-6.02, 8.027, -2.838], [-6.02, 12.04, -2.838], [-2.007, 4.013, -2.838], [-2.007, 8.027, -2.838], [-10.033, 12.04, -2.838], [2.007, 4.013, -2.838], [0.0, 8.027, -1.419], [-4.013, 8.027, -1.419], [4.013, 4.013, -1.419], [0.0, 4.013, -1.419], [-4.013, 12.04, -1.419], [-8.027, 12.04, -1.419], [-4.013, 6.02, 0.0], [-4.013, 10.033, 0.0], [0.0, 2.007, 0.0], [0.0, 6.02, 0.0], [-8.027, 10.033, 0.0], [-8.027, 14.047, 0.0], [2.007, 6.02, 1.419], [-2.007, 6.02, 1.419], [-6.02, 14.047, 1.419], [2.007, 2.007, 1.419], [-2.007, 10.033, 1.419], [-6.02, 10.033, 1.419], [-2.007, 4.013, 2.838], [-2.007, 8.027, 2.838], [-10.033, 12.04, 2.838], [2.007, 4.013, 2.838], [-6.02, 8.027, 2.838], [-6.02, 12.04, 2.838], [4.013, 4.013, 4.257], [0.0, 4.013, 4.257], [-4.013, 12.04, 4.257], [-8.027, 12.04, 4.257], [0.0, 8.027, 4.257], [-4.013, 8.027, 4.257], [0.026, 2.02, 5.662], [0.057, 6.01, 5.694], [-8.074, 10.037, 5.667], [-8.074, 14.06, 5.677], [-4.075, 6.015, 5.722], [-3.966, 10.016, 5.724], [-10.086, 10.222, 7.071], [-6.044, 10.047, 7.044], [1.974, 2.065, 7.136], [-1.919, 2.009, 7.124], [-2.0, 5.858, 7.043], [-2.013, 9.982, 7.281], [-6.126, 12.143, 8.295], [2.203, 4.065, 8.572], [-10.288, 12.155, 8.681], [-1.77, 7.59, 8.691], [-1.979, 3.98, 8.618], [-5.972, 8.473, 8.94], [-8.256, 8.274, 9.832], [-7.998, 12.242, 9.89], [-1.967, 9.886, 10.028], [0.098, 4.574, 9.784], [-3.757, 3.807, 10.359], [-8.142, 15.117, 10.544], [-3.581, 7.252, 10.503], [-4.684, 9.843, 10.627], [1.116, 2.591, 11.006], [-9.502, 10.4, 10.909], [-1.162, 3.796, 12.257], [-7.062, 9.981, 12.184], [-1.818, 6.648, 12.381], [0.896, 5.705, 12.254], [-0.283, 1.015, 12.507], [-4.996, 11.945, 12.475], [-6.194, 7.168, 12.495], [-7.859, 12.884, 12.401], [-4.291, 5.191, 12.779], [2.27, 2.514, 13.544], [-3.638, 8.682, 13.006], [-10.354, 11.262, 13.345], [-2.889, 3.579, 14.88], [-5.362, 10.196, 14.923], [0.376, 4.317, 14.95], [-8.603, 9.545, 14.951], [-1.893, 6.632, 15.13], [-7.526, 12.45, 15.019], [-6.362, 7.207, 15.138], [-0.664, 1.367, 15.148], [-4.394, 5.136, 16.924], [-10.428, 11.273, 16.652], [-3.86, 8.671, 16.933], [2.048, 2.732, 16.896], [0.832, 5.943, 17.497], [-5.098, 11.937, 17.446], [-1.193, 3.932, 17.517], [-7.076, 9.944, 17.463], [-1.994, 6.757, 18.118], [-7.988, 12.835, 17.904], [-6.283, 7.076, 18.066], [-0.308, 1.094, 18.036], [-3.349, 4.064, 19.686], [-9.327, 10.152, 19.441], [-4.974, 9.799, 19.614], [1.009, 3.806, 19.699], [-2.163, 8.949, 20.236], [-8.144, 14.979, 20.071], [-4.172, 6.939, 20.208], [-10.127, 12.983, 20.09], [-0.942, 5.639, 20.921], [-6.909, 11.737, 20.655], [-7.427, 8.242, 20.688], [-1.397, 2.21, 20.804]]}, "structure_relaxed_in_r2scan": {"lattice_angstrom": [[4.013, 4.013, 0.0], [-12.04, 12.04, 0.0], [-6.585, 4.89, 38.848]], "species": ["Zr", "Zr", "Zr", "Pb", "Pb", "Pb", "Pb", "Zr", "Zr", "Zr", "Zr", "Zr", "Zr", "Ge", "Zr", "Ge", "Ge", "Ge", "Zr", "Ge", "Zr", "Ge", "Ge", "Ge", "Zr", "Ge", "Ge", "Ge", "Ge", "Ge", "Ge", "Ge", "Ge", "Ge", "Ge", "Ge", "Ge", "Ge", "Ge", "Ge", "Ge", "Ge", "Ge", "Ge", "Ge", "Ge", "Ge", "Ge", "Ge", "Ge", "Ge", "Ge", "Ge", "Ge", "Ge", "Ge", "Ge", "Ge", "Ge", "Ge", "Ge", "Ge", "Ge", "Ge", "Ge", "Ge", "Ge", "Ge", "Ge", "Ge", "Ge", "Ge", "Ge", "Ge", "Ge", "Ge", "Ge", "Ge", "Ge", "Ge", "Ge", "Ge", "Ge", "Ge", "Ge", "Ge", "Ge", "Ge", "Ge", "Ge", "Ge", "Ge", "Ge", "Ge", "Ge", "Ge", "Ge", "Ge", "Ge", "Ge", "Ge", "Ge", "Ge", "Ge", "Ge", "Ge", "Ge", "Ge", "Ge", "Ge", "Ge", "Ge", "Ge", "Ge", "Ge", "Zr", "Ge", "Ge", "Zr", "Ge", "Ge", "Ge", "Ge", "Zr", "Zr", "Ge", "Zr", "Ge", "Zr", "Ge", "Ge", "Zr", "Zr", "Zr", "Zr", "Pb", "Pb", "Pb", "Pb", "Zr", "Zr", "Zr", "Zr", "Zr", "Zr", "Zr", "Zr", "Zr", "Zr", "Zr", "Zr", "Pb", "Pb", "Pb", "Pb", "Pb", "Pb", "Pb", "Pb", "Zr", "Zr", "Zr", "Zr", "Zr", "Zr", "Zr", "Zr"], "cartesian_positions_angstrom": [[-2.888, 5.218, -16.454], [1.658, 4.813, -16.301], [-9.014, 11.461, -16.211], [-5.227, 7.616, -16.294], [-1.964, 8.365, -16.272], [-8.058, 14.468, -16.119], [0.697, 1.766, -16.137], [-4.26, 10.714, -16.054], [-0.28, 6.675, -14.451], [-6.861, 9.623, -14.434], [-6.479, 13.036, -14.064], [-0.975, 3.139, -13.969], [-5.566, 6.053, -13.805], [-2.743, 5.5, -13.851], [-11.733, 12.097, -13.656], [-4.251, 8.771, -13.768], [1.559, 4.732, -13.592], [-8.897, 11.452, -13.48], [-9.742, 14.111, -13.524], [-4.367, 11.508, -13.234], [-2.344, 7.626, -12.021], [-0.852, 4.99, -11.96], [0.782, 7.053, -11.939], [-8.127, 9.746, -11.826], [-5.93, 8.079, -11.458], [0.146, 1.619, -11.468], [-7.869, 14.529, -11.464], [-4.44, 5.628, -11.296], [-3.912, 9.936, -11.285], [-9.889, 14.085, -10.096], [-9.924, 10.034, -10.107], [-1.881, 2.001, -10.078], [-2.311, 5.769, -9.985], [-6.063, 10.16, -9.87], [-2.106, 10.089, -9.552], [-9.926, 12.064, -8.654], [1.987, 4.013, -8.63], [-6.019, 12.165, -8.511], [-2.067, 7.885, -8.508], [-1.971, 3.881, -8.484], [-6.026, 8.194, -8.323], [-12.006, 12.054, -7.231], [-0.002, 7.949, -7.115], [-8.029, 12.088, -7.1], [0.044, 3.996, -7.102], [-4.058, 12.089, -7.032], [-3.995, 7.989, -7.004], [-8.035, 10.088, -5.654], [-8.023, 14.102, -5.704], [-4.024, 5.952, -5.668], [-4.007, 10.045, -5.655], [0.011, 1.974, -5.709], [-0.001, 5.981, -5.666], [-2.007, 10.033, -4.257], [-6.02, 10.033, -4.257], [2.007, 6.02, -4.257], [-2.007, 6.02, -4.257], [-6.02, 14.047, -4.257], [2.007, 2.007, -4.257], [-6.02, 8.027, -2.838], [-6.02, 12.04, -2.838], [-2.007, 4.013, -2.838], [-2.007, 8.027, -2.838], [-10.033, 12.04, -2.838], [2.007, 4.013, -2.838], [0.0, 8.027, -1.419], [-4.013, 8.027, -1.419], [4.013, 4.013, -1.419], [0.0, 4.013, -1.419], [-4.013, 12.04, -1.419], [-8.027, 12.04, -1.419], [-4.013, 6.02, 0.0], [-4.013, 10.033, 0.0], [0.0, 2.007, 0.0], [0.0, 6.02, 0.0], [-8.027, 10.033, 0.0], [-8.027, 14.047, 0.0], [2.007, 6.02, 1.419], [-2.007, 6.02, 1.419], [-6.02, 14.047, 1.419], [2.007, 2.007, 1.419], [-2.007, 10.033, 1.419], [-6.02, 10.033, 1.419], [-2.007, 4.013, 2.838], [-2.007, 8.027, 2.838], [-10.033, 12.04, 2.838], [2.007, 4.013, 2.838], [-6.02, 8.027, 2.838], [-6.02, 12.04, 2.838], [4.013, 4.013, 4.257], [0.0, 4.013, 4.257], [-4.013, 12.04, 4.257], [-8.027, 12.04, 4.257], [0.0, 8.027, 4.257], [-4.013, 8.027, 4.257], [0.033, 2.016, 5.66], [0.063, 6.015, 5.692], [-8.079, 10.033, 5.649], [-8.07, 14.06, 5.678], [-4.076, 6.012, 5.697], [-3.974, 10.02, 5.698], [-10.075, 10.221, 7.062], [-6.051, 10.05, 7.01], [1.983, 2.05, 7.152], [-1.917, 2.01, 7.129], [-2.008, 5.886, 7.016], [-2.016, 9.98, 7.241], [-6.068, 12.131, 8.279], [2.2, 4.073, 8.574], [-10.291, 12.136, 8.704], [-1.804, 7.598, 8.694], [-1.952, 4.004, 8.594], [-5.927, 8.45, 8.876], [-8.196, 8.202, 9.796], [-7.896, 12.146, 9.94], [-1.933, 9.927, 9.982], [0.085, 4.664, 9.809], [-3.789, 3.777, 10.292], [-8.175, 15.065, 10.489], [-3.511, 7.159, 10.487], [-4.682, 9.772, 10.563], [1.138, 2.643, 11.022], [-9.546, 10.355, 10.87], [-1.081, 3.764, 12.282], [-7.067, 9.934, 12.193], [-1.84, 6.591, 12.399], [0.906, 5.748, 12.275], [-0.243, 0.985, 12.456], [-5.003, 11.896, 12.394], [-6.227, 7.084, 12.514], [-7.842, 12.878, 12.387], [-4.275, 5.118, 12.712], [2.367, 2.524, 13.588], [-3.699, 8.604, 12.918], [-10.324, 11.256, 13.298], [-2.882, 3.571, 14.886], [-5.372, 10.149, 14.87], [0.375, 4.319, 14.94], [-8.628, 9.481, 14.914], [-1.887, 6.63, 15.114], [-7.558, 12.395, 14.983], [-6.353, 7.135, 15.133], [-0.68, 1.358, 15.124], [-4.407, 5.118, 16.919], [-10.494, 11.232, 16.597], [-3.851, 8.641, 16.883], [2.037, 2.7, 16.879], [0.832, 5.919, 17.503], [-5.111, 11.9, 17.409], [-1.196, 3.906, 17.505], [-7.088, 9.904, 17.427], [-1.988, 6.726, 18.122], [-8.018, 12.773, 17.88], [-6.295, 7.062, 18.065], [-0.328, 1.058, 18.017], [-3.34, 4.056, 19.68], [-9.335, 10.107, 19.422], [-4.969, 9.766, 19.576], [0.981, 3.757, 19.708], [-2.163, 8.932, 20.215], [-8.166, 14.906, 20.034], [-4.177, 6.921, 20.21], [-10.17, 12.921, 20.065], [-0.902, 5.63, 20.983], [-6.915, 11.698, 20.637], [-7.436, 8.218, 20.715], [-1.419, 2.148, 20.8]]}}, {"contact_face": "(10-10)", "contact_strains_percent": [2.6, -6.9], "area_angstrom2": 96.6, "formula": "Ge95Pb16Zr42", "electron_barrier_eV": 0.39, "hole_barrier_eV": 0.27, "interface_energy_J_per_m2": -0.38, "rough_electron_barriers_at_the_semiconductors_upper_and_lower_faces_from_the_field_in_its_middle_eV": [0.26, 0.52], "depth_of_the_deepest_atom_whose_bonding_differs_from_the_bulks_angstrom": 4.5, "k_mesh": [4, 2, 1], "largest_force_eV_per_angstrom": 0.069, "relaxation_settled": true, "thickest_mixed_layer_angstrom": 2.6, "contact_atoms": 58, "contact_atoms_over_3.6_angstrom_from_the_semiconductors": 28, "structure_from_the_learned_potential": {"lattice_angstrom": [[8.027, 0.0, 0.0], [0.0, 12.04, 0.0], [-1.191, 2.728, 35.66]], "species": ["Zr", "Zr", "Zr", "Zr", "Pb", "Pb", "Pb", "Pb", "Zr", "Zr", "Zr", "Zr", "Ge", "Ge", "Zr", "Zr", "Ge", "Ge", "Zr", "Zr", "Ge", "Ge", "Ge", "Ge", "Zr", "Ge", "Ge", "Ge", "Zr", "Ge", "Ge", "Ge", "Ge", "Ge", "Ge", "Ge", "Ge", "Ge", "Ge", "Ge", "Ge", "Ge", "Ge", "Ge", "Ge", "Ge", "Ge", "Ge", "Ge", "Ge", "Ge", "Ge", "Ge", "Ge", "Ge", "Ge", "Ge", "Ge", "Ge", "Ge", "Ge", "Ge", "Ge", "Ge", "Ge", "Ge", "Ge", "Ge", "Ge", "Ge", "Ge", "Ge", "Ge", "Ge", "Ge", "Ge", "Ge", "Ge", "Ge", "Ge", "Ge", "Ge", "Ge", "Ge", "Ge", "Ge", "Ge", "Ge", "Ge", "Ge", "Ge", "Ge", "Ge", "Ge", "Ge", "Ge", "Ge", "Ge", "Ge", "Ge", "Ge", "Ge", "Ge", "Ge", "Ge", "Ge", "Ge", "Ge", "Zr", "Ge", "Ge", "Zr", "Zr", "Zr", "Ge", "Ge", "Zr", "Zr", "Zr", "Zr", "Ge", "Pb", "Pb", "Pb", "Pb", "Zr", "Zr", "Zr", "Zr", "Zr", "Zr", "Zr", "Zr", "Zr", "Zr", "Zr", "Zr", "Pb", "Pb", "Pb", "Pb", "Pb", "Pb", "Pb", "Pb", "Zr", "Zr", "Zr", "Zr", "Zr", "Zr", "Zr", "Zr"], "cartesian_positions_angstrom": [[0.885, 6.853, -13.783], [0.861, 0.776, -13.752], [5.499, 9.776, -13.772], [5.472, 3.804, -13.747], [2.434, 9.83, -13.603], [3.964, 6.768, -13.578], [2.431, 3.806, -13.546], [3.914, 0.834, -13.553], [0.067, 4.062, -11.901], [0.116, 9.856, -11.871], [6.153, 0.717, -11.7], [6.156, 6.941, -11.626], [0.71, 6.96, -11.1], [0.646, 0.731, -11.072], [3.258, 8.349, -11.05], [3.15, 11.367, -11.011], [5.602, 3.73, -11.042], [5.573, 9.957, -11.025], [3.142, 5.347, -10.898], [3.028, 2.284, -10.804], [1.331, 3.94, -9.498], [1.498, 9.848, -9.428], [5.029, 0.748, -9.215], [5.06, 6.25, -9.181], [7.524, 2.09, -8.904], [5.911, 8.638, -8.885], [2.258, 7.277, -8.702], [4.88, 3.279, -8.684], [7.764, 5.973, -8.628], [1.923, 0.263, -8.572], [0.108, 8.596, -7.706], [4.033, 8.012, -7.142], [7.766, 12.051, -7.201], [3.913, 0.074, -7.11], [0.879, 3.955, -6.935], [3.431, 4.0, -6.825], [4.002, 1.986, -5.595], [4.028, 6.055, -5.631], [4.004, 10.06, -5.731], [0.01, 1.967, -5.702], [0.01, 6.127, -5.802], [0.001, 10.093, -5.733], [6.02, 10.033, -4.257], [6.02, 2.007, -4.257], [6.02, 6.02, -4.257], [2.007, 10.033, -4.257], [2.007, 2.007, -4.257], [2.007, 6.02, -4.257], [6.02, 12.04, -2.838], [6.02, 4.013, -2.838], [6.02, 8.027, -2.838], [2.007, 12.04, -2.838], [2.007, 4.013, -2.838], [2.007, 8.027, -2.838], [0.0, 8.027, -1.419], [0.0, 0.0, -1.419], [0.0, 4.013, -1.419], [4.013, 8.027, -1.419], [4.013, 0.0, -1.419], [4.013, 4.013, -1.419], [0.0, 10.033, 0.0], [0.0, 2.007, 0.0], [0.0, 6.02, 0.0], [4.013, 10.033, 0.0], [4.013, 2.007, 0.0], [4.013, 6.02, 0.0], [2.007, 6.02, 1.419], [2.007, 10.033, 1.419], [2.007, 2.007, 1.419], [6.02, 6.02, 1.419], [6.02, 10.033, 1.419], [6.02, 2.007, 1.419], [2.007, 8.027, 2.838], [2.007, 12.04, 2.838], [2.007, 4.013, 2.838], [6.02, 8.027, 2.838], [6.02, 12.04, 2.838], [6.02, 4.013, 2.838], [4.013, 4.013, 4.257], [4.013, 8.027, 4.257], [4.013, 0.0, 4.257], [8.027, 4.013, 4.257], [8.027, 8.027, 4.257], [8.027, 0.0, 4.257], [4.019, 6.022, 5.702], [4.079, 10.021, 5.644], [4.042, 2.003, 5.71], [7.954, 6.03, 5.647], [8.016, 10.03, 5.705], [7.994, 2.01, 5.713], [1.925, 6.01, 7.008], [2.084, 10.036, 7.009], [2.005, 2.004, 7.084], [6.007, 9.978, 7.181], [6.021, 6.066, 7.184], [6.014, 2.002, 7.248], [2.002, 8.022, 8.388], [2.192, 12.016, 8.448], [1.81, 4.03, 8.449], [5.886, 4.082, 8.652], [6.127, 11.959, 8.652], [6.01, 8.023, 8.734], [0.28, 11.318, 9.8], [3.711, 4.719, 9.814], [4.101, 0.188, 10.046], [7.914, 3.823, 10.038], [0.272, 8.231, 10.097], [3.725, 7.82, 10.107], [6.01, 2.004, 11.451], [0.323, 6.034, 11.437], [3.677, 10.018, 11.438], [6.017, 8.026, 11.616], [5.85, 4.94, 11.673], [6.175, 11.116, 11.669], [0.455, 0.722, 11.796], [3.543, 3.282, 11.812], [1.04, 9.892, 12.234], [2.952, 6.157, 12.246], [3.02, 0.62, 12.52], [0.969, 3.392, 12.509], [1.996, 8.026, 14.089], [5.145, 6.542, 14.167], [6.879, 9.501, 14.167], [6.69, 3.442, 14.222], [5.336, 0.558, 14.22], [0.11, 6.218, 14.292], [3.889, 9.822, 14.29], [0.33, 0.436, 14.467], [3.664, 3.571, 14.476], [0.932, 9.489, 16.203], [0.882, 3.476, 16.181], [3.114, 0.538, 16.166], [3.068, 6.564, 16.207], [6.051, 11.038, 16.729], [5.983, 5.015, 16.729], [6.016, 2.007, 16.802], [6.013, 8.024, 16.692], [3.559, 9.564, 17.326], [3.499, 3.522, 17.412], [0.508, 0.5, 17.407], [0.442, 6.491, 17.339], [4.488, 0.494, 18.912], [4.508, 6.538, 18.918], [7.533, 9.511, 18.906], [7.53, 3.531, 18.936], [2.005, 2.016, 19.558], [2.007, 8.026, 19.498], [2.014, 11.02, 19.545], [1.994, 5.044, 19.559], [7.099, 0.491, 20.101], [7.098, 6.517, 20.143], [4.925, 9.542, 20.098], [4.912, 3.505, 20.136]]}, "structure_relaxed_in_r2scan": {"lattice_angstrom": [[8.027, 0.0, 0.0], [0.0, 12.04, 0.0], [-1.172, 2.693, 35.708]], "species": ["Zr", "Zr", "Zr", "Zr", "Pb", "Pb", "Pb", "Pb", "Zr", "Zr", "Zr", "Zr", "Ge", "Ge", "Zr", "Zr", "Ge", "Ge", "Zr", "Zr", "Ge", "Ge", "Ge", "Ge", "Zr", "Ge", "Ge", "Ge", "Zr", "Ge", "Ge", "Ge", "Ge", "Ge", "Ge", "Ge", "Ge", "Ge", "Ge", "Ge", "Ge", "Ge", "Ge", "Ge", "Ge", "Ge", "Ge", "Ge", "Ge", "Ge", "Ge", "Ge", "Ge", "Ge", "Ge", "Ge", "Ge", "Ge", "Ge", "Ge", "Ge", "Ge", "Ge", "Ge", "Ge", "Ge", "Ge", "Ge", "Ge", "Ge", "Ge", "Ge", "Ge", "Ge", "Ge", "Ge", "Ge", "Ge", "Ge", "Ge", "Ge", "Ge", "Ge", "Ge", "Ge", "Ge", "Ge", "Ge", "Ge", "Ge", "Ge", "Ge", "Ge", "Ge", "Ge", "Ge", "Ge", "Ge", "Ge", "Ge", "Ge", "Ge", "Ge", "Ge", "Ge", "Ge", "Ge", "Ge", "Zr", "Ge", "Ge", "Zr", "Zr", "Zr", "Ge", "Ge", "Zr", "Zr", "Zr", "Zr", "Ge", "Pb", "Pb", "Pb", "Pb", "Zr", "Zr", "Zr", "Zr", "Zr", "Zr", "Zr", "Zr", "Zr", "Zr", "Zr", "Zr", "Pb", "Pb", "Pb", "Pb", "Pb", "Pb", "Pb", "Pb", "Zr", "Zr", "Zr", "Zr", "Zr", "Zr", "Zr", "Zr"], "cartesian_positions_angstrom": [[0.913, 6.866, -13.819], [0.878, 0.818, -13.791], [5.44, 9.778, -13.781], [5.457, 3.85, -13.73], [2.363, 9.867, -13.599], [3.986, 6.792, -13.593], [2.39, 3.839, -13.578], [3.927, 0.862, -13.594], [0.064, 3.892, -11.857], [0.065, 9.892, -11.814], [6.068, 0.69, -11.646], [6.114, 7.145, -11.595], [0.654, 6.934, -11.164], [0.587, 0.864, -11.138], [3.191, 8.381, -11.068], [3.072, 11.419, -11.014], [5.58, 3.639, -11.038], [5.513, 10.022, -11.035], [3.087, 5.39, -10.894], [3.01, 2.326, -10.814], [1.351, 3.932, -9.456], [1.495, 9.856, -9.41], [4.978, 0.794, -9.188], [5.095, 6.203, -9.25], [7.478, 2.108, -8.881], [5.869, 8.651, -8.897], [2.233, 7.313, -8.707], [4.859, 3.32, -8.655], [7.772, 5.974, -8.678], [1.868, 0.295, -8.55], [0.064, 8.593, -7.705], [4.018, 7.975, -7.148], [7.674, 12.033, -7.229], [3.85, 0.037, -7.112], [0.875, 3.988, -6.901], [3.436, 3.991, -6.77], [4.003, 1.946, -5.589], [4.03, 6.052, -5.617], [4.007, 10.025, -5.727], [0.015, 1.96, -5.718], [0.015, 6.153, -5.797], [-0.005, 10.11, -5.724], [6.02, 10.033, -4.257], [6.02, 2.007, -4.257], [6.02, 6.02, -4.257], [2.007, 10.033, -4.257], [2.007, 2.007, -4.257], [2.007, 6.02, -4.257], [6.02, 12.04, -2.838], [6.02, 4.013, -2.838], [6.02, 8.027, -2.838], [2.007, 12.04, -2.838], [2.007, 4.013, -2.838], [2.007, 8.027, -2.838], [0.0, 8.027, -1.419], [0.0, 0.0, -1.419], [0.0, 4.013, -1.419], [4.013, 8.027, -1.419], [4.013, 0.0, -1.419], [4.013, 4.013, -1.419], [0.0, 10.033, 0.0], [0.0, 2.007, 0.0], [0.0, 6.02, 0.0], [4.013, 10.033, 0.0], [4.013, 2.007, 0.0], [4.013, 6.02, 0.0], [2.007, 6.02, 1.419], [2.007, 10.033, 1.419], [2.007, 2.007, 1.419], [6.02, 6.02, 1.419], [6.02, 10.033, 1.419], [6.02, 2.007, 1.419], [2.007, 8.027, 2.838], [2.007, 12.04, 2.838], [2.007, 4.013, 2.838], [6.02, 8.027, 2.838], [6.02, 12.04, 2.838], [6.02, 4.013, 2.838], [4.013, 4.013, 4.257], [4.013, 8.027, 4.257], [4.013, 0.0, 4.257], [8.027, 4.013, 4.257], [8.027, 8.027, 4.257], [8.027, 0.0, 4.257], [4.02, 6.025, 5.697], [4.067, 10.021, 5.637], [4.038, 2.003, 5.709], [7.97, 6.032, 5.638], [8.014, 10.029, 5.698], [7.997, 2.01, 5.709], [1.937, 6.017, 7.003], [2.072, 10.034, 7.002], [2.004, 2.006, 7.077], [5.998, 9.979, 7.161], [6.035, 6.073, 7.161], [6.017, 2.006, 7.243], [2.002, 8.026, 8.387], [2.192, 12.015, 8.432], [1.813, 4.036, 8.434], [5.884, 4.094, 8.644], [6.146, 11.957, 8.645], [6.013, 8.026, 8.698], [0.308, 11.358, 9.85], [3.695, 4.692, 9.854], [4.09, 0.153, 10.05], [7.94, 3.862, 10.05], [0.237, 8.297, 10.084], [3.761, 7.764, 10.091], [6.016, 2.006, 11.507], [0.325, 6.069, 11.443], [3.679, 9.987, 11.444], [6.015, 8.025, 11.649], [5.846, 4.963, 11.694], [6.185, 11.09, 11.697], [0.456, 0.746, 11.838], [3.549, 3.265, 11.842], [1.052, 9.901, 12.278], [2.949, 6.147, 12.281], [3.036, 0.601, 12.492], [0.969, 3.406, 12.49], [2.005, 8.024, 14.14], [5.128, 6.571, 14.198], [6.896, 9.478, 14.198], [6.729, 3.466, 14.235], [5.306, 0.552, 14.233], [0.071, 6.277, 14.271], [3.927, 9.79, 14.275], [0.266, 0.433, 14.493], [3.744, 3.566, 14.498], [0.946, 9.511, 16.214], [0.901, 3.467, 16.179], [3.105, 0.553, 16.176], [3.068, 6.543, 16.232], [6.056, 11.054, 16.735], [5.971, 5.006, 16.738], [6.014, 2.008, 16.813], [6.006, 8.024, 16.722], [3.562, 9.576, 17.346], [3.497, 3.514, 17.432], [0.509, 0.502, 17.423], [0.44, 6.49, 17.337], [4.483, 0.493, 18.95], [4.498, 6.522, 18.969], [7.541, 9.52, 18.921], [7.535, 3.53, 18.944], [2.0, 2.009, 19.593], [2.01, 8.032, 19.53], [2.014, 11.022, 19.592], [1.986, 5.042, 19.573], [7.097, 0.51, 20.114], [7.112, 6.508, 20.116], [4.947, 9.541, 20.12], [4.926, 3.494, 20.149]]}}], "notes_on_the_results": {"notes": ["at electron barriers under 0.28 eV the Fermi level is inside r²SCAN's own conduction band, whose electrons may hold the barrier up", "at hole barriers under 0.02 eV the Fermi level is inside r²SCAN's own valence band, whose holes may hold the barrier up", "in all of its cells the two crystals have mixed, so the interface isn't abrupt: the barrier there is that of the mixed layer found, and not of the contact's own crystal and face, and the interface energy includes the heat of that reaction, as far as this thin cell and short search let it go", "the search could add or remove atoms at the chemical potentials given, as if from a reservoir, and the interface energy includes what that gained; had the two crystals been their only source, with pure elements left over, the same cells would give 0.06 J/m², or less if those elements reacted in turn"]}, "run_times": ["structure search with the learned potential PET-MAD, 2 runs (153 to 167 atoms): 954 to 978 s each on 16 vCPUs (AMD EPYC).", "r²SCAN relaxation in our DFT code, 2 runs (153 to 167 atoms): 248 to 846 s each on 16 vCPUs (AMD EPYC, Intel Xeon).", "r²SCAN single point in our DFT code (167 atoms): 366 s on 60 vCPUs (AMD EPYC).", "r²SCAN single point in our DFT code (153 atoms): 85 s on 60 vCPUs (Intel Xeon)."]}